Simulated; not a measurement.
{"formula": "SrAg2TeSe4", "space_group": "Imma", "property": "electric field gradients and quadrupole couplings", "method": {"name": "r²SCAN+rVV10", "program": "dft", "known_error": "In our tests on 74 crystals, 83 quadrupole couplings of various elements lay typically 10% from the measured ones, and within 25% four times in five, though small ones can be far off."}, "notes": ["The gradients are for atoms at rest. Vzz is the tensor's principal value of largest size. A coupling is the size of eQVzz/h, for the isotope's tabulated quadrupole moment Q (Stone, IAEA, INDC(NDS)-0833, 2021). A site's number counts its element's sites in the structure's order.", "Spin–orbit coupling is left out, which can move the gradients at and beside Te. In our tests it moved some heavy elements' by next to nothing, and Bi's in Bi₂Se₃ by over half.", "The remaining notes are on the crystal's structure and ground state.", "r²SCAN+rVV10 puts Cu's and Ag's filled d levels too high, so such a compound's gap is typically 0.6 to 1.1 eV too narrow, and can close."], "caution": "Some of these results are doubtful; see the notes after them.", "values": {"sites": {"Ag1": {"Vzz_1e21_V_per_m2": 1.63, "asymmetry": 0.99}, "Ag2": {"Vzz_1e21_V_per_m2": 1.81, "asymmetry": 0.1}, "Sr": {"Vzz_1e21_V_per_m2": -1.03, "asymmetry": 0.69, "Vzz_axis": "along a", "isotope": "87Sr", "quadrupole_coupling_size_MHz": 7.58, "highest_NQR_line_MHz": 1.21}, "Te": {"Vzz_1e21_V_per_m2": -4.41, "asymmetry": 0.29}, "Se1": {"Vzz_1e21_V_per_m2": -34.2, "asymmetry": 0.22}, "Se2": {"Vzz_1e21_V_per_m2": 26.9, "asymmetry": 0.26}}}, "structure": {"cell": {"a": 8.051, "b": 8.218, "c": 11.893}, "sites": [["Ag", "4a", 0, 0, 0], ["Ag", "4c", 0.25, 0.25, 0.25], ["Sr", "4b", 0, 0, 0.5], ["Te", "4d", 0.25, 0.25, 0.75], ["Se", "8h", 0, 0.011, 0.2437], ["Se", "8i", 0.2277, 0.25, 0.9871]], "relaxed_in": "r²SCAN+rVV10", "starting_structure": "a calculated one from the Alexandria database"}, "ground_state": {"method": "r²SCAN+rVV10", "program": "dft", "energy_above_hull_meV_per_atom": 110, "magnetic_order": "none"}, "notes_on_the_results": {"notes": ["At Sr, a coarser mesh of k-points changes the gradient by 6%.", "At Ag1, Ag2, Te, Se1 and Se2, a coarser mesh of k-points may change the gradient by up to a quarter, or by 0.04 × 10²¹ V/m² where it is small.", "Where the asymmetry is near 1, Vzz's sign and axis say little.", "The remaining notes are on the crystal's structure and ground state.", "The crystal's relaxation began in space group C2/c with 16 atoms in the primitive cell, and ended within 0.03 Å of the higher symmetry of space group Imma."]}, "run_times": {"this_property": ["r²SCAN+rVV10 single point with electric field gradients, 2 runs (16 atoms): 16 s (480 k-points) and 23 s (6×6×6 k-mesh) on 16 vCPUs."]}}